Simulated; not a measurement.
{"formula": "Y10Ge3Bi3", "space_group": "P-62m", "property": "orbital make-up of the electronic states", "method": {"name": "r²SCAN, with Löwdin's projections of the states", "program": "our DFT code", "known_error": "In our tests on 61 crystals, our DFT code and VASP agreed within 0.05 eV on a centre and 1 point on a share nine times in ten, but another choice of orbitals often changes a share by 10 to 60% of itself, and typically moves a centre by 0.1 eV, or by 0.3 for an early metal's d and 0.7 for a metal's p."}, "notes": ["Our DFT code projects the states on free atoms' orbitals, made orthogonal by Löwdin's method, and our own script averages over energy, so counts and shares are approximate.", "A shell's centre is the mean energy of the middle 80% of its filled states, over all its element's atoms, and its marks are the means around their 10% and 90% points. Its count includes its share of the bonds, so a formally empty shell has one too.", "Energies are from the Fermi level, and states are counted down to −17 eV. A shell may have gaps between its marks, so its centre is a mean and needn't be a level. Weight in a distant band can pull a mark far out, and the centre too.", "Densities of states are of both spins, and are converged to about 5%, except beside narrow peaks and in dips. Those at the Fermi level are averaged over about 0.1 eV, so beside a steep edge they take in its tail.", "The rest of the states lies in shells that aren't named, such as most elements' outer s, or in no orbital, as between the atoms. Most metals' empty p shells aren't projected on, so their neighbours' counts and shares take in part of that weight.", "The d shell of Y is wide enough to take in part of the neighbours' states, so its weight in the filled states and at the Fermi level can be too high.", "These states are calculated without spin–orbit coupling, which would split Bi 6p."], "caution": "The crystal's structure or ground state is in some doubt; see the notes after the results.", "values": {"filled_shells": {"Y 4d": {"electrons_per_atom": 2.1, "centre_eV": -1.9, "lower_mark_eV": null, "upper_mark_eV": -0.3}, "Ge 4s": {"electrons_per_atom": 1.4, "centre_eV": -8.45, "lower_mark_eV": -8.7, "upper_mark_eV": -7.1}, "Ge 4p": {"electrons_per_atom": 3.2, "centre_eV": -2.21, "lower_mark_eV": -3.9, "upper_mark_eV": -1.4}, "Bi 6s": {"electrons_per_atom": 1.5, "centre_eV": -11.73, "lower_mark_eV": -12.0, "upper_mark_eV": -10.6}, "Bi 6p": {"electrons_per_atom": 3.7, "centre_eV": -3.3, "lower_mark_eV": -4.5, "upper_mark_eV": -1.8}}, "states_at_the_fermi_level_per_eV_per_atom": 0.66, "mean_states_per_eV_per_atom_in_ranges_from_the_fermi_level": {"−1.5 to 0 eV": 0.47, "−0.3 to 0 eV": 0.56, "0 to 0.3 eV": 0.83, "0 to 1.5 eV": 0.82}, "shares_at_the_fermi_level_percent": {"Y 4d": 90, "Ge 4p": 2, "Bi 6p": 2, "the rest": 6}, "states_at_the_fermi_level_per_eV_per_atom_of_its_element": {"Y 4d": 0.95, "Ge 4s": 0.005, "Ge 4p": 0.081, "Bi 6s": 0.006, "Bi 6p": 0.068}}, "structure": {"cell": {"a": 8.823, "c": 6.444}, "sites": [["Y", "3f", 0.2442, 0, 0], ["Y", "3g", 0.7581, 0, 0.5], ["Y", "4h", "1/3", "2/3", 0.2383], ["Ge", "3f", 0.6135, 0, 0], ["Bi", "3g", 0.3947, 0, 0.5]], "relaxed_in": "r²SCAN", "starting_structure": "a calculated one, made by putting other elements into a structure from the Materials Project or the Crystallography Open Database and relaxing it with the learned potential PET-OMat"}, "ground_state": {"method": "r²SCAN", "program": "our DFT code", "energy_above_hull_meV_per_atom": 51, "magnetic_order": "none", "kind_of_order_is_decided_in_this_method": false}, "notes_on_the_results": {"notes": ["Part of Y 4d lies far down, among the s bands, which pull its lower mark down to −6.1 eV, so that isn't given as a value.", "Within 1.5 eV of the Fermi level the density of states, per eV and atom and averaged over about 0.1 eV, is highest (1.21) at the lower end of that range. Within 1.5 eV of the Fermi level it is lowest (0.079) at −1.15 eV.", "The remaining notes are on the crystal's structure and ground state.", "The magnetic order is undecided, since the lowest states are too close to rank with confidence."]}, "run_times": {"this_property": ["Our DFT code, r²SCAN single point with density of states (16 atoms, 150 k-points, 810-point k-mesh for the density of states): 78 s on 16 vCPUs (Intel Xeon)."]}}